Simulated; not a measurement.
{"formula": "Cs2SrV2O7", "space_group": "C2/c", "property": "relaxed structure and formation energy", "method": {"name": "r²SCAN", "program": "dft", "known_error": "On oxides and halides in our tests, it missed measured formation enthalpies by 0.07 eV per atom and volumes by 1% on average. Its competing phases and elements may have used any of our builds. Put on one zero, their energies agreed within 0.13 meV per atom in nine of ten, but about one magnetic run in fifty ended in another state."}, "notes": ["A learned potential took the relaxation's first steps, and DFT finished it. No distortion of lower symmetry was looked for, except any that an order of spins or orbitals brings, so the crystal may be unstable against one.", "The hull is built from a list of measured and predicted phases of these elements, in the same method. Most of those were relaxed by a learned potential and then loosely by DFT, which in a few left the potential's cell as it was.", "In our tests the cohesive energies of 22 transition metals missed by 0.4 eV per atom on average, and a compound carries its elements' errors in proportion.", "A label such as O1 counts that element's sites, in the structure's order.", "The formation energy is relative to bcc Cs, fcc Sr (ferromagnetic in r²SCAN, unlike the real metal; the moments lower that metal by about 8 meV per Sr atom), bcc V and O₂ molecules.", "Our list of phases has no other structure of this formula, so none was compared.", "In a chromate or an alkali metal's vanadate, the gap in r²SCAN can be too wide, as four were by 15 to 23% in our tests."], "values": {"formation_energy_eV_per_atom": -2.74, "energy_above_hull_meV_per_atom": 0, "cohesive_energy_eV_per_atom": 5.44, "band_gap_eV": 3.92, "gap_is_direct": false, "least_direct_gap_eV": 4.01, "density_g_per_cm3": 4.07, "volume_Å3_per_atom": 19.27, "magnetic_order": "none", "dimensions_of_bonding": 3, "is_polar": false, "nearest_neighbours_Å": {"V–O": 1.68, "Sr–O": 2.5, "Cs–O": 3.03}, "neighbours": {"Cs": "11 O at 3.03 to 3.70 Å and 3 V (1 at 3.56, 1 at 3.66 and 1 at 3.67 Å) [1 more O at 4.27 Å]", "Sr": "6 O (2 at 2.50, 2 at 2.52 and 2 at 2.53 Å) [SrO₆ octahedron, angles 85 to 95°]", "V": "4 O (1 at 1.68, 2 at 1.69 and 1 at 1.81 Å) [VO₄ tetrahedron, angles 105 to 112°]", "O1": "2 V at 1.81 Å (132° apart) and 4 Cs (2 at 3.26 and 2 at 3.70 Å)", "O2, O3 and O4": "1 V at 1.68 to 1.69 Å, 1 Sr at 2.50 to 2.53 Å and 3 Cs at 3.03 to 3.60 Å"}, "shortest_distances_of_other_pairs_Å": {"V–V": 3.3, "Sr–V": 3.94}, "lowest_mixture_of_other_formulas": [{"formula": "Cs5V3O10", "space_group": "P4_12_12", "share_of_atoms": 0.5, "formation_energy_eV_per_atom": -2.503, "structure_is_by_analogy": true}, {"formula": "Sr3V2O8", "space_group": "R-3m", "share_of_atoms": 0.361, "formation_energy_eV_per_atom": -3.125, "structure_is_from": "the Materials Project"}, {"formula": "CsVO3", "space_group": "Pbcm", "share_of_atoms": 0.139, "formation_energy_eV_per_atom": -2.556, "structure_is_from": "the Materials Project"}], "energy_above_that_mixture_meV_per_atom": -5}, "structure": {"cell": {"a": 10.845, "b": 6.197, "c": 14.414, "beta": 107.3}, "sites": [["Cs", "8f", 0.1514, 0.2212, 0.6667], ["Sr", "4c", 0.25, 0.25, 0], ["V", "8f", 0.0276, 0.2693, 0.3691], ["O", "4e", 0, 0.1499, 0.25], ["O", "8f", 0.1029, 0.4905, 0.8743], ["O", "8f", 0.1192, 0.304, 0.1143], ["O", "8f", 0.1179, 0.0896, 0.4471]], "relaxed_in": "r²SCAN", "before_relaxation": {"source": "a guess, made by putting other elements into another crystal's structure, and relaxing or resizing it with learned potentials", "space_group": "C2/c", "cell": {"a": 11.001, "b": 6.236, "c": 14.604, "beta": 106.36}, "sites": [["Cs", "8f", 0.1477, 0.2221, 0.6584], ["Sr", "4c", 0.25, 0.25, 0], ["V", "8f", 0.0304, 0.268, 0.3698], ["O", "4e", 0, 0.1608, 0.25], ["O", "8f", 0.1055, 0.492, 0.8786], ["O", "8f", 0.1126, 0.3006, 0.1089], ["O", "8f", 0.1204, 0.0807, 0.4418]]}}, "notes_on_the_results": {"notes": ["Through its 6 O, Sr shares corners with 6 V. Through its 4 O, V shares corners with 3 Sr and 1 V (V–O–V 132°). That count leaves out Cs.", "No moments survive from a start with parallel spins.", "The band gap is indirect, from a point near k = (0, 0.07, 0) to the zone-boundary point k = (1, 0, 0). The least direct gap lies at the zone-boundary point k = (1, 0, 0). Here k is in the reciprocal axes of the conventional cell."]}, "run_times": {"relaxation_and_ground_state": ["The learned potential PET-OMat, first guess at the structure, which DFT may not use (24 atoms): 11 s on 4 vCPUs (AMD EPYC).", "r²SCAN single point, 2 runs (24 atoms): 11 s (24 k-points, spin-polarised) and 13 s (100 k-points) on 16 vCPUs (Intel Xeon).", "r²SCAN relaxation (24 atoms, 24 k-points, 8 steps): 14 s on 16 vCPUs (Intel Xeon).", "r²SCAN single point with band energies (24 atoms, 24 k-points, bands at 40 k-points): 15 s on 16 vCPUs (Intel Xeon).", "r²SCAN single point with band energies (24 atoms, 24 k-points, bands at 10 k-points): 23 s on 4 vCPUs (Intel Xeon).", "Together these used 16 vCPU-minutes."]}}